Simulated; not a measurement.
{"formula": "Ba2Zn2SbAsF2", "space_group": "P4mm", "property": "spin–orbit splittings at the band edges", "method": {"name": "r²SCAN with spin–orbit coupling", "program": "dft", "known_error": "In our tests on 11 semiconductors with no atom heavier than tellurium, r²SCAN's split-off energies were typically 5% under the measured ones (in Carrier and Wei, arXiv:cond-mat/0403409), while its gaps are usually too narrow, and its spin splittings have had only one test against measurement (Sakano et al., arXiv:1205.3005)."}, "notes": ["The bands, and so the gap, were made self-consistent with spin–orbit coupling, with no atom moved.", "The remaining notes are on the crystal's structure and ground state.", "With spin–orbit coupling a gap in r²SCAN is usually too narrow, so it needn't be nearer the real one than the gap without."], "caution": "The crystal's structure or ground state is in some doubt; see the notes after the results.", "values": {"r²SCAN_gap_without_the_coupling_eV": 0.13, "r²SCAN_gap_with_the_coupling_eV": 0.0}, "structure": {"cell": {"a": 4.335, "c": 9.716}, "sites": [["Ba", "1a", 0, 0, 0], ["Ba", "1b", 0.5, 0.5, 0.3121], ["Zn", "2c", 0.5, 0, 0.6757], ["Sb", "1a", 0, 0, 0.507], ["As", "1b", 0.5, 0.5, 0.8268], ["F", "2c", 0.5, 0, 0.1579]], "relaxed_in": "r²SCAN", "starting_structure": "a calculated one from the Open Quantum Materials Database"}, "ground_state": {"method": "r²SCAN", "program": "dft", "energy_above_hull_meV_per_atom": 10, "magnetic_order": "none"}, "notes_on_the_results": {"notes": ["With the coupling any gap is under 0.05 eV in this functional, so there are no band edges to tell of.", "HSE06 with the coupling keeps a gap, of 0.33 eV.", "The remaining notes are on the crystal's structure and ground state.", "In r²SCAN, a gap as narrow as this crystal's is often half the real one, or less."]}, "run_times": {"this_property": ["r²SCAN+SOC single point with band energies (8 atoms, 72 k-points, with a search for the band edges over many further k-points): 78 s on 16 vCPUs (AMD EPYC)."]}}